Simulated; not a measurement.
{"film": "amorphous InGaZnO₄", "defect": "one H in an oxygen vacancy", "method": "Plane-wave PAW DFT in VASP 6.6.1, with the potentials In_d, Ga_d_GW, Zn, O and H, at 450 eV, in a periodic amorphous cell of about 72 metal atoms, made self-consistent at the one k-point (¼, ¼, ¼). Each run begins with a rough one in PBEsol, which in a charged cell gives a BRMIX warning, as it starts from neutral atoms. Every run is a single point at a structure that r²SCAN relaxed in our DFT code, in a cell that a learned potential had quenched. A defect's structure is a minimum from a search about one site. It needn't be the lowest there, nor its charge the stable one. The cell has one defect for about 100 O, and a uniform background cancels any charge. Its O are matched to the perfect film's by the least movement, which also names any vacant site, and a distance from the defect is from the nearest of that site and its H. r²SCAN and LAK are meta-GGAs, and HSE06 is a screened hybrid. A quadrupole coupling, as NMR sees it, is C_Q = eQV_zz/h, where V_zz is the largest principal value in size of the electric field gradient at the nucleus, with the atoms at rest and no spin. η is that tensor's asymmetry, from 0 to 1, and near 1 the sign of C_Q means little. Q is 2.85783 for ²H, −25.58 for ¹⁷O, 772 for ¹¹⁵In, 107 for ⁷¹Ga and 122 for ⁶⁷Zn, in mb (Pyykkö, Mol. Phys. 116, 1328, 2018), the last good to 8%. The cores are frozen, so their polarisation is left out. The atoms described are any H, any hydroxyl's O, the nearest metal to any H on metal and, where electrons are trapped, the nearby metal or pair of metals whose spheres gain most s electrons in r²SCAN. Beside an H, those must also match the metals that hold the electrons in our DFT code. If that leaves no O or no metal, the most changed one is added, which is that within 4 Å whose 1s level the defect moves most, up or down. In, Ga and Zn count as bonded to O within 2.65, 2.35 and 2.5 Å, and to H within 2.45, 2.2 and 2.25, and H to O within 1.3.", "film's_making": "The film is modelled by 8 cubic, periodic and stoichiometric cells of 168 atoms, with no surface and no hydrogen of their own. A learned potential cooled each from a melt, at 10 K/ps from 1,900 to 700 K, at no pressure. r²SCAN relaxed the cells to zero pressure, though a cube keeps a shear stress of about 1 GPa, and aged them: it put a vacancy (neutral, and +2) or a proton at each O, or a hydride beside each metal atom, relaxed, undid that and relaxed again, and kept any form that was over 0.04 eV lower with no O–O or metal–metal bond. A wider search can still find lower ones. A sputtered or ALD film isn't made so, and its structure may differ.", "known_errors": "Against PySCF's r²SCAN with all electrons in 11 small molecules, the gradients at In, Ga and Zn were on average 10 to 12% too small with the usual potentials, and 2 to 4% with semicore ones, which free the next s and p shells. With either they were about 4% too small at O, and 3% too large at H. In four cells of amorphous InGaZnO₄, semicore potentials raised In's by 10%, Ga's by 9% and Zn's by 4%. No value here is corrected for that. In five defects' cells with the usual potentials, a cutoff of 600 eV or four k-points moved an element's in r²SCAN by under 1% on average. No larger cell was tried, and no second code has repeated a film.", "lab_check": "Against seven measured couplings of Zn, Ga and O in crystalline oxides and hydroxides, r²SCAN's median miss was 20%, which misses our bar of 15%, LAK's 20% and HSE06's 18%. r²SCAN's were 20 to 26% too small at three Ga, 43% at the one Zn, and up to 17% too large at three O. With semicore potentials, which we tried afterwards, its median miss was 18%. We found none at In or H, or in a film.", "series": "Quadrupole couplings: single H atoms in oxygen vacancies in amorphous InGaZnO₄", "cell": {"name": "cell 8, site 114", "atoms_with_no_defect": "In24 Ga24 Zn24 O96", "side_Å": 12.92, "film's_density_g/cm³": 5.84}, "charge": "+1", "hydrogen_is": "H on metal", "metals_about_the_vacant_site_in_the_perfect_film": "Ga2Zn", "atoms_within_4_Å_of_the_defect_or_described_below,_by_their_numbers_in_this_cell,_xyz_in_Å": "the vacant site: -0.12 -0.03 0.12; H 167: 0.00 0.00 0.00; Ga 39: 1.51 0.58 0.31; Zn 55: -0.99 0.40 -1.39; O 162: 2.67 -0.68 -0.39; O 81: 1.56 2.34 -0.27; Ga 34: -2.28 1.50 1.30; O 147: -2.34 1.69 -0.56; O 78: -2.25 -0.96 -1.73; O 145: -0.90 2.00 2.28; O 137: 2.07 1.10 2.00; O 161: 0.49 -3.07 0.71; O 151: -0.46 1.76 -2.62; O 142: -3.00 -0.11 1.53; O 116: 0.92 -1.43 3.42; O 135: 0.18 -1.93 -3.20; Zn 49: 0.84 1.81 3.29; Ga 32: -1.49 -2.42 -2.59; In 7: 1.60 2.58 -2.38; In 20: -3.90 -0.82 -0.20; Ga 46: 0.44 -3.01 2.58; In 2: 2.78 -2.78 0.35", "about_this_form": ["A wider search in r²SCAN has since found a lower form at this site and charge."], "nuclei": [{"nucleus": "²H of atom 167", "is": "an H on metal", "neighbours_(and_how_many_O_each_metal_has)": "Ga at 1.65 Å (3 O), Zn at 1.75 Å (3 O); nearest O at 2.78 and 2.82 Å", "C_Q_MHz": {"r²SCAN": 0.07, "LAK": 0.072, "HSE06": 0.072}, "η": {"r²SCAN": 0.28, "LAK": 0.28, "HSE06": 0.29}}, {"nucleus": "¹⁷O of atom 145", "is": "the most changed O within 4 Å", "neighbours_(and_how_many_O_each_metal_has)": "Ga at 1.77 Å (4 O), Ga at 1.85 Å (4 O), Zn at 2.01 Å (4 O)", "from_the_defect_Å": 3.07, "in_the_perfect_film": "Ga at 1.78 Å (4 O), Ga at 1.86 Å (5 O), Zn at 1.98 Å (4 O)", "moved_from_there_Å": 0.21, "in_the_perfect_film_in_r²SCAN": {"C_Q_MHz": 4.35, "η": 0.56}, "C_Q_MHz": {"r²SCAN": 5.01, "LAK": 4.69, "HSE06": 5.2}, "η": {"r²SCAN": 0.38, "LAK": 0.35, "HSE06": 0.39}}, {"nucleus": "⁷¹Ga of atom 39", "is": "the nearest metal to an H on metal", "neighbours": "O at 1.85, 1.85 and 1.85 Å; H at 1.65 Å; nearest metal Zn at 3.03 Å", "from_the_defect_Å": 1.65, "in_the_perfect_film": "O at 1.83, 1.84, 1.85 and 1.86 Å; nearest metal Ga at 3.07 Å", "moved_from_there_Å": 0.09, "in_the_perfect_film_in_r²SCAN": {"C_Q_MHz": 14.7, "η": 0.2}, "C_Q_MHz": {"r²SCAN": 15.8, "LAK": 15.8, "HSE06": 16.3}, "η": {"r²SCAN": 0.69, "LAK": 0.67, "HSE06": 0.71}}], "other_atoms_within_4_Å": {"columns": "the atom (and its neighbours), its distance from the defect in Å, C_Q in MHz in the perfect film in r²SCAN, the same here in r²SCAN, LAK and HSE06, and η here in r²SCAN", "rows": ["Zn 55 (3 O and 1 H, was 4 O) 1.75 37.4 -26.2 -26.3 -27.1 0.48", "O 162 (InGa2) 2.78 6.25 6.47 6.05 6.70 0.17", "O 81 (In2Ga) 2.82 4.78 4.70 4.32 5.00 0.41", "Ga 34 (4 O) 2.90 23.0 28.7 28.9 29.9 0.74", "O 147 (InGa2Zn) 2.90 3.48 3.25 3.10 3.35 0.38", "O 78 (In2GaZn) 2.98 2.75 3.32 3.10 3.45 0.51", "O 137 (InGa2Zn) 3.08 3.24 3.49 3.32 3.54 0.51", "O 161 (InGa2) 3.15 6.22 5.77 5.46 5.89 0.45", "O 151 (In3Zn) 3.19 2.16 1.60 1.48 1.63 0.52", "O 142 (InGaZn) 3.21 5.46 5.06 4.56 5.30 0.23", "O 116 (Ga2Zn) 3.72 4.85 4.78 4.52 4.93 0.41", "O 135 (Ga2Zn) 3.74 4.07 4.48 4.12 4.65 0.81", "Zn 49 (4 O) 3.79 -24.7 -30.1 -30.4 -31.4 0.79", "Ga 32 (4 O) 3.85 11.8 11.0 11.0 11.6 0.57", "In 7 (6 O) 3.86 98 95 93 100 0.46", "In 20 (6 O) 3.88 -248 -227 -226 -239 0.49", "Ga 46 (4 O) 3.90 -9.1 -8.7 -8.6 -9.0 0.69", "In 2 (6 O) 3.95 -243 -257 -255 -270 0.73"]}, "run_times": ["r²SCAN ground state, with core levels and field gradients, in VASP, 2 runs (168 atoms): 492 to 833 s each on 16 vCPUs (AMD EPYC).", "LAK ground state, with core levels and field gradients, in VASP (168 atoms): 804 s on 16 vCPUs (AMD EPYC).", "HSE06 ground state, with core levels and field gradients, in VASP (168 atoms): 3,594 s on 16 vCPUs (AMD EPYC)."]}